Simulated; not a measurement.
{"formula": "TiNbAl2", "space_group": "I-4m2", "property": "Bader charges", "method": {"name": "r²SCAN, with Bader's analysis of the density", "program": "our DFT code", "known_error": "In our tests on over 100 crystals, our DFT code's and VASP's mean charges of an element differed by 0.01 e in the median, and by about 0.3 e at most, in perchlorates, where our DFT code's match a calculation with all the electrons."}, "notes": ["Sites are numbered by element in the order of the structure's list, and are given only where an element's atoms differ by 0.05 e or more.", "A Bader charge is not an oxidation state: in a salt it's usually smaller, and in an alloy it also counts how the atoms share the space.", "Our own script averages the atoms' charges, and gives any maximum of the density on a bond between two like atoms of a non-metal or metalloid to those atoms.", "Electrons between the atoms, as in an electride, count as an atom's unless the density has a maximum there."], "values": {"mean_charges_e": {"Ti": 0.99, "Nb": -0.56, "Al": -0.22}, "charges_of_unlike_sites_e": {"Al1": -0.3, "Al2": -0.13}, "mean_basin_volumes_Å3": {"Ti": 11.9, "Nb": 21.4, "Al": 16.2}}, "structure": {"cell": {"a": 3.871, "c": 8.781}, "sites": [["Ti", "2a", 0, 0, 0], ["Nb", "2c", 0, 0.5, 0.25], ["Al", "2b", 0, 0, 0.5], ["Al", "2d", 0, 0.5, 0.75]], "relaxed_in": "r²SCAN", "starting_structure": "a calculated one from the Alexandria database"}, "ground_state": {"method": "r²SCAN", "program": "our DFT code", "energy_above_hull_meV_per_atom": 54, "magnetic_order": "none"}, "notes_on_the_results": {"notes": ["The remaining notes are on the crystal's structure and ground state.", "The crystal lies 54 meV per atom above another structure of this formula, one from Alexandria in space group P4/mmm."]}, "run_times": {"this_property": ["Our DFT code, r²SCAN single point with Bader charges (4 atoms, 3,200 k-points): 46 s on 4 vCPUs (Intel Xeon)."]}}